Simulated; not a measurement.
{"formula": "Rb4HfO4", "space_group": "P-1", "property": "band gap under pressure", "method": {"name": "r²SCAN, from cells of slightly less and more volume with the shape and atoms relaxed, at 0 K", "program": "dft", "known_error": "In our tests of r²SCAN on nine mostly stiff crystals without moments, the gap's dE/d ln V was on average 1.0 eV from the measured one and its dE/dP 7 meV per GPa, though a soft crystal's error per GPa can be many times that."}, "notes": ["The slopes leave out spin–orbit coupling, which can change them.", "The remaining notes are on the crystal's structure and ground state.", "The gap in r²SCAN is typically 20 to 30% too narrow, by our tests."], "structure": {"cell": {"a": 6.821, "b": 6.824, "c": 10.166, "alpha": 71.69, "beta": 79.36, "gamma": 66.41}, "sites": [["Rb", "2i", 0.2159, 0.4642, 0.1207], ["Rb", "2i", 0.2367, 0.262, 0.5298], ["Rb", "2i", 0.2606, 0.9089, 0.3356], ["Rb", "2i", 0.2756, 0.0105, 0.9424], ["Hf", "2i", 0.2766, 0.6551, 0.7462], ["O", "2i", 0.0457, 0.7939, 0.872], ["O", "2i", 0.1374, 0.6611, 0.5918], ["O", "2i", 0.4469, 0.3539, 0.8511], ["O", "2i", 0.4602, 0.8317, 0.6898]], "relaxed_in": "r²SCAN", "starting_structure": "a calculated one from the Open Quantum Materials Database"}, "values": {"gap_slope_with_pressure_meV_per_GPa": 112, "gap_slope_with_log_volume_eV": -3.72, "least_direct_gap_slope_with_log_volume_eV": -4.01, "hydrostatic_bulk_modulus_GPa": 33.3}, "ground_state": {"method": "r²SCAN", "program": "dft", "energy_above_hull_meV_per_atom": 0, "band_gap_eV": 3.21, "band_gap_with_spin_orbit_eV": 3.21, "magnetic_order": "none"}, "notes_on_the_results": {"notes": ["With 2% less and more volume (steps of 0.02 in ln V), and the shape and atoms relaxed, the pressure changes by +0.69 and −0.64 GPa, which is a bulk modulus of 33.3 GPa. Each 1% of volume changes a by 0.34%, b by 0.26% and c by 0.34%, and the angles too.", "The r²SCAN gap changes by +75 meV when squeezed and by −73 meV when stretched, so dE/d ln V is −3.72 eV and dE/dP is 111.6 meV per GPa.", "The least direct gap changes by +81 meV when squeezed and by −79 meV when stretched, so its dE/d ln V is −4.01 eV and its dE/dP is 120.2 meV per GPa."]}, "run_times": {"this_property": ["r²SCAN relaxation in a fixed cell, 9 runs (18 atoms, 120 k-points): from 27 s to 88 s (both of those: 5 steps) on 16 vCPUs, summing to 7.1 min.", "r²SCAN single point with band energies, 3 runs (18 atoms, 24 k-points, bands at 76 k-points): 8 to 24 s each on 16 vCPUs, summing to 48 s.", "Together these used 2.1 vCPU-hours."]}}